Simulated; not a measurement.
{"formula": "SrBi2Se4", "space_group": "Cmcm", "property": "spin–orbit splittings at the band edges", "method": {"name": "r²SCAN with spin–orbit coupling", "program": "dft", "known_error": "In our tests on 11 semiconductors with no atom heavier than tellurium, r²SCAN's split-off energies were typically 5% under the measured ones (in Carrier and Wei, arXiv:cond-mat/0403409), while its gaps are usually too narrow, and its spin splittings have had only one test against measurement (Sakano et al., arXiv:1205.3005)."}, "notes": ["The bands, and so the gap, were made self-consistent with spin–orbit coupling, with no atom moved.", "The crystal has an inversion, which with time reversal keeps every level twofold, so no band's spins are split.", "Coordinates of k are in the reciprocal axes of the conventional cell.", "The remaining notes are on the crystal's structure and ground state.", "The ground state's two gaps alone don't show whether spin–orbit coupling has inverted the bands.", "Without spin–orbit coupling, the gap in r²SCAN+rVV10 of a compound of Pb, Bi or Po can be far wider than the real one, as it is in PbTe and Bi₂Te₃.", "With spin–orbit coupling a gap in r²SCAN+rVV10 is usually too narrow, unless the bands are inverted, so it needn't be nearer the real one than the gap without."], "caution": "Some of these results are doubtful; see the notes after them.", "values": {"r²SCAN_gap_without_the_coupling_eV": 0.99, "r²SCAN_gap_with_the_coupling_eV": 0.22, "valence_top_at": "zone-boundary point k = (0, 1, 0)", "conduction_bottom_at": "zone-boundary point k = (0, 1, 0)", "valence_spin_splitting_meV": 0, "valence_spin_splitting_coefficient_α_eV_Å": 0, "conduction_spin_splitting_meV": 0, "conduction_spin_splitting_coefficient_α_eV_Å": 0}, "structure": {"cell": {"a": 4.18, "b": 13.761, "c": 14.245}, "sites": [["Sr", "4c", 0, 0.1133, 0.25], ["Bi", "8f", 0, 0.3656, 0.0713], ["Se", "4a", 0, 0, 0], ["Se", "4c", 0, 0.4545, 0.25], ["Se", "8f", 0, 0.2732, 0.6183]], "relaxed_in": "r²SCAN+rVV10", "starting_structure": "a calculated one from the Alexandria database"}, "ground_state": {"method": "r²SCAN+rVV10", "program": "dft", "energy_above_hull_meV_per_atom": 34, "magnetic_order": "none"}, "notes_on_the_results": {"notes": ["In so narrow a gap the coupling may have inverted the bands, which this calculation doesn't check.", "Without the coupling, neither edge is a threefold level that lies clear of the other bands, so no split-off energy is given."]}, "run_times": {"this_property": ["r²SCAN single point, 2 runs (14 atoms): 12 s (24 k-points) and 26 s (96 k-points) on 4 vCPUs (AMD EPYC).", "r²SCAN single point with band energies (14 atoms, 80 k-points, bands at 84 k-points): 20 s on 16 vCPUs (AMD EPYC).", "r²SCAN single point with band energies (14 atoms, 80 k-points, bands at 18 k-points): 26 s on 4 vCPUs (AMD EPYC).", "r²SCAN+SOC single point with band energies (14 atoms, 48 k-points, with a search for the band edges over many further k-points): 22 s on 16 vCPUs (AMD EPYC).", "Together these used 15 vCPU-minutes."]}}